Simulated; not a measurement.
{"formula": "KMgAsO4·6H2O", "space_group": "Pmn2_1", "property": "orbital make-up of the electronic states", "method": {"name": "r²SCAN+rVV10, with Löwdin's projections of the states", "program": "our DFT code", "known_error": "In our tests on 61 crystals, our DFT code and VASP agreed within 0.05 eV on a centre and 1 point on a share nine times in ten, but another choice of orbitals often changes a share by 10 to 60% of itself, and typically moves a centre by 0.1 eV, or by 0.3 for an early metal's d and 0.7 for a metal's p."}, "notes": ["Our DFT code projects the states on free atoms' orbitals, made orthogonal by Löwdin's method, and our own script averages over energy, so counts and shares are approximate.", "A shell's centre is the mean energy of the middle 80% of its filled states, over all its element's atoms, and its marks are the means around their 10% and 90% points. Its count includes its share of the bonds, so a formally empty shell has one too.", "What a shell has below the lowest energy that is counted, as in the 2s bands of N, O and F, is left out, so its count can be short.", "Energies are from the valence-band top, and states are counted down to −12 eV, or −17 for K 3p and As 4s. A shell may have gaps between its marks, so its centre is a mean and needn't be a level. Weight in a distant band can pull a mark far out, and the centre too.", "The shares of the highest filled and the lowest empty state are means over any states that are degenerate with them. Those within 0.3 eV can differ, since a flatter band nearby can outweigh that state.", "The remaining notes are on the crystal's structure and ground state.", "The gap in r²SCAN+rVV10 is typically 20 to 30% too narrow, by our tests."], "caution": "Some of these results are doubtful; see the notes after them.", "values": {"filled_shells": {"K 3p": {"electrons_per_atom": 6.0, "centre_eV": -11.44, "lower_mark_eV": -11.5, "upper_mark_eV": -11.4}, "H 1s": {"electrons_per_atom": 0.4, "centre_eV": -6.43, "lower_mark_eV": -7.6, "upper_mark_eV": -3.9}, "As 4s": {"electrons_per_atom": 0.5, "centre_eV": -7.63, "lower_mark_eV": -8.2, "upper_mark_eV": -5.6}, "As 4p": {"electrons_per_atom": 1.2, "centre_eV": -3.61, "lower_mark_eV": -5.6, "upper_mark_eV": -2.5}, "O 2p": {"electrons_per_atom": 5.1, "centre_eV": -2.76, "lower_mark_eV": -6.8, "upper_mark_eV": -0.4}}, "shares_within_0.3_eV_of_the_valence_band_top_percent": {"O 2p": 98, "H 1s": 1, "the rest": 1}, "shares_within_0.3_eV_of_the_conduction_band_bottom_percent": {"H 1s": 21, "O 2p": 8, "As 4s": 7, "the rest": 64}, "shares_of_the_highest_filled_state_percent": {"O 2p": 99, "the rest": 1}, "shares_of_the_lowest_empty_state_percent": {"H 1s": 20, "As 4s": 6, "O 2p": 6, "the rest": 68}}, "structure": {"cell": {"a": 7.19, "b": 6.21, "c": 10.773}, "sites": [["K", "2a", 0, 0.0976, -0.0052], ["Mg", "2a", 0, 0.1382, 0.3254], ["H", "4b", 0.1016, 0.7937, 0.4681], ["H", "4b", 0.1113, 0.4905, 0.1968], ["H", "4b", 0.1812, 0.8937, 0.6961], ["H", "4b", 0.1846, 0.6647, 0.9147], ["H", "4b", 0.1899, 0.2905, 0.5293], ["H", "4b", 0.2446, 0.865, 0.2054], ["As", "2a", 0, 0.501, 0.7235], ["O", "2a", 0, 0.3975, 0.2067], ["O", "2a", 0, 0.505, 0.8803], ["O", "2a", 0, 0.7542, 0.6654], ["O", "2a", 0, 0.8305, 0.4134], ["O", "4b", 0.1928, 0.3741, 0.6712], ["O", "4b", 0.2042, 0.0182, 0.2107], ["O", "4b", 0.2138, 0.2377, 0.4431]], "relaxed_in": "r²SCAN+rVV10", "starting_structure": "a calculated one from the Materials Project"}, "ground_state": {"method": "r²SCAN+rVV10", "program": "our DFT code", "energy_above_hull_meV_per_atom": 22, "magnetic_order": "none"}, "notes_on_the_results": {"notes": ["The highest energy at which K 3p holds most of the states is −11.38 eV, and the next band begins 3.15 eV above that.", "The rest of the states lies in shells that aren't named, such as most elements' outer s, or in no orbital, as between the atoms. At the conduction-band bottom it is so large that the named shells are a poor description. Most metals' empty p shells aren't projected on, so their neighbours' counts and shares take in part of that weight."]}, "run_times": {"this_property": ["Our DFT code, r²SCAN+rVV10 single point with density of states (50 atoms, 48 k-points, 432-point k-mesh for the density of states): 1.8 min on 16 vCPUs (AMD EPYC)."]}}